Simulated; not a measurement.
{"formula": "Zn4SeS3", "space_group": "P-43m", "property": "point defect", "of": {"defect": "S vacancy"}, "method": {"name": "r²SCAN supercell at one k-point, searched from several starting structures in PBEsol, corrected for its size, and set against HSE06's band edges, with the energies of the states that are stable or nearly so from a larger supercell of 96 atoms", "program": "VASP 6.6.1, with our DFT code for the band edges and the permittivity, and pydefect 0.10.1 for the correction", "known_error": "Seven anion vacancies' levels were 0.6 eV from measured ones on average; formation energies were 0.5 eV off for Schottky and Frenkel pairs, nearly all in halides, and a like calculation of neutral oxygen vacancies was 0.8 eV off; those tests had no larger supercell."}, "notes": ["The remaining notes are on the crystal's structure and ground state.", "The gap in r²SCAN is typically 20 to 30% too narrow, by our tests."], "caution": "Some of these results are doubtful; see the notes after them.", "values": {"host_band_gap_eV": 3.03, "stable_charges": [2, 0, -1, -2], "transition_levels": [{"charges": "+2/0", "above_valence_band_eV": 1.56, "below_conduction_band_eV": 1.46}, {"charges": "0/-1", "above_valence_band_eV": 2.53, "below_conduction_band_eV": 0.5}, {"charges": "-1/-2", "above_valence_band_eV": 2.55, "below_conduction_band_eV": 0.48}], "formation_energy_with_fermi_level_at_valence_band_top_eV": {"+2": -1.05, "+1": 0.92, "0": 2.08, "-1": 4.61, "-2": 7.16}, "formation_energy_with_fermi_level_in_mid_gap_eV": 1.98, "growth_for_these_energies": {"favours_the_defect": "most", "chemical_potentials_from_elements_at_0_K_eV": {"S": -1.96}, "in_equilibrium_with": ["the phases into which the crystal would decompose, in its place", "elemental Zn", "solid ZnSe from the Materials Project"]}, "opposite_growth": {"chemical_potentials_from_elements_at_0_K_eV": {"S": -0.26}, "in_equilibrium_with": ["the phases into which the crystal would decompose, in its place", "elemental Se", "solid ZnS from the Materials Project"], "adds_to_formation_energy_eV": 1.7}, "unpaired_electrons": {"+2": 0, "0": 0, "-1": 1, "-2": 0}, "capture_of_a_carrier": {"charge_before": 1, "captures": "electron", "zero_phonon_line_eV": 1.87, "relaxation_energy_eV": 1.16, "mean_phonon_energy_meV": 16, "huang_rhys_factor": 73.1, "classical_barrier_to_nonradiative_capture_eV": 0.11, "emission_peak_if_radiative_eV": 0.71, "emission_width_at_300_K_eV": 0.59}}, "structure": {"cell": {"a": 5.459}, "sites": [["Zn", "4e", 0.2563, 0.2563, 0.2563], ["Se", "1a", 0, 0, 0], ["S", "3c", 0, 0.5, 0.5]], "relaxed_in": "r²SCAN", "starting_structure": "an ordered model of a disordered alloy, made by putting other elements into a structure from the Materials Project or the Crystallography Open Database and relaxing it with the learned potential PET-OMat"}, "ground_state": {"method": "r²SCAN", "program": "our DFT code", "energy_above_hull_meV_per_atom": 8, "magnetic_order": "none"}, "notes_on_the_results": {"notes": ["Charges from +2 to −4 were calculated, in a supercell of 48 atoms whose images lie 9.5 Å apart. There, at one mean-value k-point, away from Γ, VASP relaxed 19 defect structures with PBEsol, and then, with r²SCAN, the best at each charge that the defect held. A relaxation stops, often at its first step in the second functional, once it is predicted to gain under 4 meV more in the first or 8 meV in the second, and that gain is counted. One that runs out of steps may have up to 50 meV left. The size correction (after Kumagai and Oba) uses a static permittivity of 8.8.", "Aligned by the mean electrostatic potential, HSE06's valence-band top lies 0.42 eV below r²SCAN's, and its conduction-band bottom 0.21 eV above r²SCAN's, whose gap is 2.40 eV with the supercell's settings. Unless it is said below, a deep level stays put while those edges move, so its depth changes by that edge's shift.", "With r²SCAN, VASP also relaxed the states that are stable or nearly so in a larger supercell, of 96 atoms whose images lie 13.4 Å apart, and corrected them likewise. That changed their energies by −0.02 eV at +2, −0.03 eV at +1, −0.06 eV at 0, −0.03 eV at −1 and +0.05 eV at −2. The results include those changes, while the structures, the relaxation that follows a capture and any other state's energy are the first cell's. Counting from the valence-band top, the first cell alone gave (+2/0) at 1.58 eV; (0/−2) at 2.49 eV.", "The level (+2/0) takes more than one electron at once (negative U), and there the charge +1 lies 0.41 eV higher.", "At a charge of +2, its 4 nearest Zn (at first 2.34 Å away) move about 0.6 Å outwards. At a charge of 0, its 4 nearest Zn (at first 2.34 Å away) move by up to 0.5 Å outwards and 0.6 Å inwards. At a charge of −1, with one unpaired electron and 58% of the atoms' spin on four Zn, its 4 nearest Zn (at first 2.34 Å away) move about 0.45 Å inwards. At a charge of −2, its 4 nearest Zn (at first 2.34 Å away) move about 0.45 Å inwards.", "These energies put the crystal 8 meV per atom above its competing phases of other formulas, which is within the functional's error, so it is taken as level with them, which narrows the chemical potentials' range or fixes them.", "At a charge of +1 the defect can capture an electron from the conduction-band bottom, which frees 1.87 eV. The atoms then move, by 6.3 amu^½ Å in mass-weighted distance, and give 1.16 eV to phonons, so the emission peaks at 0.71 eV. Of that relaxation, 0.12 eV is the correction for the cell's size, mostly for the ions' polarisation beyond it. The motion and its forces are only those within the cell. By the forces that set off that motion, the phonons' mean energy is 16 meV, and so the Huang–Rhys factor is 73. That makes the band 0.32 eV wide at half its height in the cold, and 0.59 eV at 300 K. The two states' parabolas cross 0.11 eV up, which is the classical barrier to capture without light. Any error in HSE06's gap passes into these energies. This capture is at the level (+1/0), 1.16 eV above the valence-band top and 1.87 eV below the conduction-band bottom. That isn't among the levels above, since the state at a charge of +1 misses being stable by 0.41 eV where it comes nearest. In that state, with one unpaired electron and 48% of the atoms' spin on two Zn, its 4 nearest Zn (at first 2.34 Å away) move by up to 0.5 Å outwards and 0.1 Å inwards. Stiff modes rule the phonons' mean energy, so the Huang–Rhys factor is a lower bound. In our tests in GaN, this method's emission peaks were 0.15 to 0.9 eV too low.", "With the Fermi level at the valence-band top, the formation energy is 11.36 eV at a charge of −3 and 15.51 eV at −4. By these runs those charges are never stable, and in a larger cell the defect may not keep them.", "With the Fermi level less than 0.53 eV above the valence-band top its energy is below zero, so it would form until it had pushed the Fermi level back.", "The charge −1 is stable by only 0.01 eV, which is within this method's error, so it may not be stable at all. HSE06 often makes so wide a gap too narrow, by a few tenths of an eV or, in the widest, by over 2 eV, so levels may lie further from one edge or both than is given, and one just inside the true gap may be missed. The edges' error also passes into the formation energies of charged states, and of those with a shallow or localised carrier."]}, "run_times": {"this_property": ["Our DFT code, r²SCAN single point (8 atoms, 54 k-points): 4 s on 4 vCPUs (AMD EPYC).", "Our DFT code, HSE06 single point with band energies (8 atoms, 54 k-points, bands at 1 k-point): 17 s on 16 vCPUs (AMD EPYC).", "Our DFT code, r²SCAN single point with band energies (8 atoms, 108 k-points, bands at 4 k-points): 7 s on 4 vCPUs (AMD EPYC).", "Our DFT code, r²SCAN DFPT Γ-point phonons, permittivity and Born charges with their ground state (8 atoms, 5×5×5 k-mesh, 5×5×5 k-mesh for the density and further k-points of its own for the field's response): 19 s on 16 vCPUs (AMD EPYC).", "pydefect, finite-size charge corrections, 27 runs: 2 to 3 s each on 4 vCPUs (Intel Xeon), summing to 63 s.", "Its runs, timed or not, include those on the perfect crystal, and any on an element, but not those behind its hull of competing phases."]}}